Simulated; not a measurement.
{"formula": "Cs2GeCl4", "space_group": "I4/mmm", "property": "refractive index and optical absorption", "method": {"name": "r²SCAN+rVV10 by independent particles, moved to HSE06's gap, without excitons, local fields, phonons or spin–orbit coupling", "program": "dft", "known_error": "In our tests on 54 crystals with direct gaps over 1.2 eV, it missed the refractive index measured below the gap by 3% on average, while Abbe numbers were about a quarter too high, and absorption near the edge was often only half the measured."}, "notes": ["The onsets share the error of HSE06's gap. In our tests on 31 oxides and halides of Zn, Cd, Ga, In, Ge, Sn or Sb, HSE06's gap was nearly always narrower than the measured one, by 0.55 eV on average.", "Coordinates of k are in the reciprocal axes of the conventional cell.", "The remaining notes are on the crystal's structure and ground state.", "The gap of a halide in r²SCAN+rVV10 is typically 25 to 35% too narrow, by our tests."], "values": {"refractive_index_at_long_wavelengths": 1.99, "electronic_permittivity": 3.98, "refractive_index_at_589_nm": 2.43, "refractive_index_at_589_nm_by_polarisation": {"across c": 2.65, "along c": 1.91}, "birefringence_at_long_wavelengths": 0.209, "birefringence_at_589_nm": 0.744, "abbe_number": null, "onset_of_direct_absorption_at_1_per_μm_eV": 2.13, "onset_above_band_gap_eV": 0.0, "onset_of_direct_absorption_at_10_per_μm_eV": 2.24, "direct_absorption_at_589_nm_per_μm": 0, "efficiency_of_an_ideal_solar_cell_0.5_μm_thick_by_direct_absorption_percent": 19.9}, "structure": {"cell": {"a": 5.221, "c": 17.04}, "sites": [["Cs", "4e", 0, 0, 0.3575], ["Ge", "2a", 0, 0, 0], ["Cl", "4c", 0, 0.5, 0], ["Cl", "4e", 0, 0, 0.1564]], "relaxed_in": "r²SCAN+rVV10", "starting_structure": "a calculated one from the Open Quantum Materials Database"}, "ground_state": {"method": "r²SCAN+rVV10", "program": "dft", "energy_above_hull_meV_per_atom": 20, "magnetic_order": "none"}, "notes_on_the_results": {"notes": ["Every transition is moved up by 0.48 eV, which makes the least direct gap 2.13 eV, as in HSE06. That is also its band gap.", "The transition across r²SCAN+rVV10's least direct gap, at the zone-boundary point k = (0.5, 0.5, 0), is allowed: its Kane energy 2|p|²/m is 3.91 eV, as a mean over polarisations (5.9 across c and 0.00 along c). Another strong transition lies only 0.08 eV higher, and isn't counted.", "Some polarisation reaches 1 per μm at 2.13 eV, and at 3.58 eV all of them do, a spread of 1.45 eV. By axis, it is first reached at 2.13 eV across c and 3.58 eV along c.", "Up to 9 eV, the mean ε₂, smoothed by 0.1 eV, has 5 peaks, of which the lowest in energy and the most prominent are 2.0 at 2.4 eV, 3.1 at 3.8 eV, 3.1 at 5.9 eV and 3.3 at 6.8 eV.", "The mean index doesn't rise from 656 nm to 486, where it is 2.20 and 2.12, so it has no Abbe number.", "Sunlight (AM1.5G) offers 11.8 mA/cm² above the band gap of 2.13 eV, of which a film 500 nm thick on a mirror, with no reflection at its front, absorbs 11.8. With only the radiative loss of a perfect absorber with that gap, a film's efficiency would be 19.9%."]}, "run_times": {"this_property": ["HSE06 single point with band energies (7 atoms, 75 k-points, bands at 2 k-points): 15 s on 16 vCPUs (Intel Xeon).", "r²SCAN+rVV10 single point with independent-particle optics (7 atoms, 72 k-points, 71 bands, k·p interpolation between the k-points): 25 s on 4 vCPUs (Intel Xeon).", "r²SCAN+rVV10 single point with independent-particle optics (7 atoms, 72 k-points, 1 k-point for the optics, 15 empty bands): 20 s on 4 vCPUs (Intel Xeon).", "Together these used 7.0 vCPU-minutes."]}}